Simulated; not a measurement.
{"formula": "GdScS3", "space_group": "Pnma", "property": "relaxed structure and ground state", "method": {"name": "vdW-DF3-opt2", "program": "VASP 6.6.1", "in_general": "The crystal is relaxed with density functional theory in VASP, a plane-wave PAW code, using vdW-DF3-opt2, a nonlocal van der Waals functional, with spin. DFT starts from a learned potential's guess (PET-MAD or PET-OMat) where that lies near the starting structure, and from the starting structure too where the guess goes far. A few collinear magnetic orders are tried wherever a moment survives, and the relaxation keeps the starting symmetry unless such an order lowers it. All this is at 0 K, for perfectly ordered crystals, without zero-point energy, spin–orbit coupling or a Hubbard U. VASP gives the energies, forces and stresses, and our own optimiser moves the atoms and the cell, with the stress corrected for the finite cutoff."}, "caution": "Some of these results are doubtful; see the notes after them.", "structure": {"cell": {"a": 7.047, "b": 9.432, "c": 6.346}, "sites": [["Gd", "4c", 0.1037, 0.25, 0.4596], ["Sc", "4a", 0, 0, 0], ["S", "4c", 0.4575, 0.25, 0.6396], ["S", "8d", 0.1835, 0.5669, 0.672]], "relaxed_in": "vdW-DF3-opt2", "starting_structure": "a measured one from the Crystallography Open Database", "before_relaxation": {"space_group": "Pnma", "cell": {"a": 7.036, "b": 9.457, "c": 6.383}, "sites": [["Gd", "4c", 0.0985, 0.25, 0.4626], ["Sc", "4a", 0, 0, 0], ["S", "4c", 0.4553, 0.25, 0.6385], ["S", "8d", 0.1849, 0.5669, 0.6752]]}}, "values": {"volume_Å3_per_atom": 21.09, "density_g_per_cm3": 4.7, "formation_energy_eV_per_atom": -2.145, "band_gap_eV": 1.11, "least_direct_gap_eV": 1.14, "magnetic_order": "antiferromagnetic", "net_spin_moment_μB_per_formula_unit": 0.0, "largest_atomic_spin_moment_μB": 6.89}, "measured": ["Measured at an unlisted temperature: a = 7.036 Å, b = 9.457 Å and c = 6.383 Å (Jin et al., Journal of Solid State Chemistry 182, 1075, 2009; COD 1528608). The relaxed volume is 0.7% smaller. In the measured cell, the relaxed fractional coordinates put every atom within 0.05 Å of its measured place."], "notes_on_the_results": {"notes": ["Relaxed GdScS₃: space group Pnma, 20 atoms in the primitive cell, 21.09 Å³ per atom, 4.70 g/cm³", "Neighbours: Gd has 8 S (6 at 2.74 to 2.93 and 2 at 3.33 Å) [1 more S at 3.94 Å]. Sc has 6 S (2 at 2.53, 2 at 2.54 and 2 at 2.56 Å) [ScS₆ octahedron]. S1 has 2 Sc at 2.54 Å and 2 Gd at 2.74 Å. S2 has 2 Sc at 2.53 and 2.56 Å and 3 Gd (1 at 2.79, 1 at 2.93 and 1 at 3.33 Å). The shortest Gd–Sc distance is 3.66 Å.", "Formation energy: −2.145 eV per atom, from hcp Gd (space group P6_3/mmc, antiferromagnetic in vdW-DF3-opt2, unlike the real metal), hcp Sc (space group P6_3/mmc) and orthorhombic S₈ (space group Fddd).", "Magnetism: undecided, since the lowest states are too close to rank with confidence. One has a net moment of 3.5 μB per formula unit, and the results here are for another, which is antiferromagnetic, with no net moment. Spins are opposed in all of the Gd–Gd pairs at 4.42 Å and in none at 4.96 Å. The spins form alternating (001) layers, 3.2 Å apart. The pairs that S bridges at over 140° are Gd–S–Gd at 6.05 Å (150°), all opposed. The moments within atomic spheres, whose radii are about 0.4 of each atom's shortest bond and so grow with it, are Gd ±6.89 μB.", "This is the lowest state found from 13 collinear starts. On the structure relaxed from parallel spins, rougher runs with fewer k-points give the states these energies in meV per Gd, by the share of Gd–Gd pairs that are opposed: all at 4.42 Å, half at 4.96 Å, all at 5.10 Å and half at 6.05 Å, −1.2; half at 4.42 Å, half at 4.96 Å, half at 5.10 Å and half at 6.05 Å, −1.1; this order (all at 4.42 Å, none at 4.96 Å, all at 5.10 Å and all at 6.05 Å), −1.1; all at 4.42 Å, all at 4.96 Å, all at 5.10 Å and none at 6.05 Å, −1.0; parallel, 0. With the full k-points, and relaxed only where that promised a gain, this state lies 1.0 meV per Gd below parallel spins. This order promised next to none, so its structure is the one to which the parallel start relaxed. The order that is lowest in the list has no final run to set against this one, so the pattern of the opposed spins is in doubt. In the rougher runs, an opposed order at −1.0 meV per Gd has a gap in vdW-DF3-opt2 that is 0.13 eV wider than parallel spins'. The list leaves out further states, from −1.0 up.", "Band gap (vdW-DF3-opt2): 1.11 eV, indirect, from Γ to the zone-boundary point k = (0.5, 0, 0.5). The least direct gap is 1.14 eV, at Γ. Here k is in the reciprocal axes of the conventional cell."], "on_the_method": {"caveats": ["This order promised next to none, so its structure is the one to which the parallel start relaxed. The order that is lowest in the list has no final run to set against this one, so the pattern of the opposed spins is in doubt."]}}, "run_times": {"this_calculation": ["VASP, vdW-DF3-opt2 single point, 21 runs (spin-polarised): from 2.1 min (20 atoms, 18 k-points, light settings) to 9.9 min (40 atoms, 9 k-points, light settings) on 32 vCPUs, summing to 1.8 h.", "The learned potential PET-OMat, finite-difference Hessian to precondition DFT's relaxation (20 atoms): 12 s on 4 vCPUs (AMD EPYC).", "VASP, vdW-DF3-opt2 relaxation (20 atoms, 18 k-points, spin-polarised, 3 steps): 8.9 min on 32 vCPUs (AMD EPYC).", "VASP, vdW-DF3-opt2 single point with band energies (20 atoms, 72 k-points, bands at 113 k-points, spin-polarised): 25 min on 32 vCPUs (AMD EPYC).", "Together these used 76 vCPU-hours."]}}